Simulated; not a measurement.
{"formula": "YIrBi", "space_group": "P-62m", "property": "orbital make-up of the electronic states", "method": {"name": "r²SCAN, with Löwdin's projections of the states", "program": "our DFT code", "known_error": "In our tests on 61 crystals, our DFT code and VASP agreed within 0.05 eV on a centre and 1 point on a share nine times in ten, but another choice of orbitals often changes a share by 10 to 60% of itself, and typically moves a centre by 0.1 eV, or by 0.3 for an early metal's d and 0.7 for a metal's p."}, "notes": ["Our DFT code projects the states on free atoms' orbitals, made orthogonal by Löwdin's method, and our own script averages over energy, so counts and shares are approximate.", "A shell's centre is the mean energy of the middle 80% of its filled states, over all its element's atoms, and its marks are the means around their 10% and 90% points. Its count includes its share of the bonds, so a formally empty shell has one too.", "Energies are from the Fermi level, and states are counted down to −12 eV, or −17 for Y 4d, Bi 6s and Bi 6p. A shell may have gaps between its marks, so its centre is a mean and needn't be a level. Weight in a distant band can pull a mark far out, and the centre too.", "Densities of states are of both spins, and are converged to about 5%, except beside narrow peaks and in dips. Those at the Fermi level are averaged over about 0.1 eV, so beside a steep edge they take in its tail.", "The rest of the states lies in shells that aren't named, such as most elements' outer s, or in no orbital, as between the atoms. Most metals' empty p shells aren't projected on, so their neighbours' counts and shares take in part of that weight.", "The d shell of Y is wide enough to take in part of the neighbours' states, so its weight in the filled states and at the Fermi level can be too high.", "These states are calculated without spin–orbit coupling, which would split Bi 6p and Ir 5d."], "values": {"filled_shells": {"Y 4d": {"electrons_per_atom": 2.1, "centre_eV": -2.89, "lower_mark_eV": null, "upper_mark_eV": -0.7}, "Ir 5d": {"electrons_per_atom": 8.2, "centre_eV": -2.66, "lower_mark_eV": -4.4, "upper_mark_eV": -1.3}, "Bi 6s": {"electrons_per_atom": 1.6, "centre_eV": -12.05, "lower_mark_eV": -13.0, "upper_mark_eV": -7.9}, "Bi 6p": {"electrons_per_atom": 3.4, "centre_eV": -4.0, "lower_mark_eV": -6.0, "upper_mark_eV": -1.2}}, "states_at_the_fermi_level_per_eV_per_atom": 0.53, "mean_states_per_eV_per_atom_in_ranges_from_the_fermi_level": {"−1.5 to 0 eV": 0.53, "−0.3 to 0 eV": 0.36, "0 to 0.3 eV": 0.54, "0 to 1.5 eV": 0.51}, "shares_at_the_fermi_level_percent": {"Ir 5d": 39, "Y 4d": 23, "Bi 6p": 17, "Bi 6s": 6, "the rest": 15}, "states_at_the_fermi_level_per_eV_per_atom_of_its_element": {"Y 4d": 0.37, "Ir 5d": 0.63, "Bi 6s": 0.09, "Bi 6p": 0.27}}, "structure": {"cell": {"a": 7.602, "c": 4.028}, "sites": [["Y", "3f", 0.3983, 0, 0], ["Ir", "1a", 0, 0, 0], ["Ir", "2d", "1/3", "2/3", 0.5], ["Bi", "3g", 0.7329, 0, 0.5]], "relaxed_in": "r²SCAN", "starting_structure": "a calculated one from the Open Quantum Materials Database"}, "ground_state": {"method": "r²SCAN", "program": "our DFT code", "energy_above_hull_meV_per_atom": 112, "magnetic_order": "none"}, "notes_on_the_results": {"notes": ["Part of Y 4d lies far down, among the s bands, which pull its lower mark down to −7.6 eV, so that isn't given as a value.", "Within 1.5 eV of the Fermi level the density of states, per eV and atom and averaged over about 0.1 eV, is highest (1.03) at −1.45 eV. It stays above half of that from −1.73 to −0.83 eV, which reaches beyond those 1.5 eV. Within 1.5 eV of the Fermi level it is lowest (0.30) at −0.25 eV."]}, "run_times": {"this_property": ["Our DFT code, r²SCAN single point with density of states (9 atoms, 324 k-points, 1,600-point k-mesh for the density of states): 32 s on 16 vCPUs (Intel Xeon)."]}}